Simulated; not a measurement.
{"formula": "MgTaF6", "space_group": "C2/m", "property": "band gap and magnetic moments under pressure", "method": {"name": "r²SCAN, from cells of slightly less and more volume with the shape and atoms relaxed, at 0 K", "program": "dft", "known_error": "In our tests of r²SCAN on nine mostly stiff crystals without moments, the gap's dE/d ln V was on average 1.0 eV from the measured one and its dE/dP 7 meV per GPa, though a soft crystal's error per GPa can be many times that, and those tests say nothing of a magnet's slopes."}, "notes": ["The slopes leave out spin–orbit coupling, which can change them.", "The remaining notes are on the crystal's structure and ground state.", "The magnetic orders were compared without spin–orbit coupling, which is strong on Ta, and can change which is lowest.", "r²SCAN can choose the wrong magnetic order, or give one to a crystal that really has none."], "caution": "Some of these results are doubtful; see the notes after them.", "structure": {"cell": {"a": 8.987, "b": 5.749, "c": 5.218, "beta": 120.56}, "sites": [["Mg", "2a", 0, 0, 0], ["Ta", "2d", 0, 0.5, 0.5], ["F", "4i", 0.2453, 0, 0.3213], ["F", "8j", 0.0485, 0.2436, 0.7852]], "relaxed_in": "r²SCAN", "starting_structure": "a guess, made by putting other elements into a structure that a learned potential had relaxed, and scaling its cell"}, "values": {"gap_slope_with_pressure_meV_per_GPa": 45.3, "gap_slope_with_log_volume_eV": -0.83, "least_direct_gap_slope_with_log_volume_eV": -0.32, "log_moment_slope_with_log_volume": 0.02, "hydrostatic_bulk_modulus_GPa": 18.3}, "ground_state": {"method": "r²SCAN", "program": "dft", "energy_above_hull_meV_per_atom": 74, "band_gap_eV": 0.97, "band_gap_with_spin_orbit_eV": 0.9, "magnetic_order": "ferromagnetic", "kind_of_order_is_decided_in_this_method": false}, "notes_on_the_results": {"notes": ["With 2% less and more volume (steps of 0.02 in ln V), and the shape and atoms relaxed, in the same magnetic order, the pressure changes by +0.39 and −0.34 GPa, which is a bulk modulus of 18.3 GPa. Each 1% of volume changes a by 0.47%, b by 0.04% and c by 0.59%, and the angles too.", "The r²SCAN gap changes by +16 meV when squeezed and by −17 meV when stretched, so dE/d ln V is −0.83 eV and dE/dP is 45.3 meV per GPa.", "The least direct gap changes by +5 meV when squeezed and by −7 meV when stretched, so its dE/d ln V is −0.32 eV and its dE/dP is 17.5 meV per GPa.", "The integral of the spin density's size, which is 0.13 μB per atom, changes by −0.01% when squeezed and by +0.05% when stretched, so d ln m/d ln V is 0.02. The net moment doesn't change.", "Its elastic constants didn't settle whether the structure is mechanically stable, and these results are for it with its symmetry kept.", "A slope of under 1 eV in the volume is within the method's error, so even its sign is unsure.", "The remaining notes are on the crystal's structure and ground state.", "The crystal's relaxation began in space group Fm-3m with 8 atoms in the primitive cell, and didn't keep that symmetry.", "The magnetic order is undecided, since the lowest states are too close to rank with confidence.", "The gap depends on the order: in r²SCAN and on the same k-points, another state, with opposed spins and no net moment, has a gap that is 0.06 eV wider.", "Without a U, the gap in r²SCAN of a compound with moments on an open d shell can be several times too narrow."]}, "run_times": {"this_property": ["r²SCAN relaxation in a fixed cell, 7 runs (32 atoms, 108 k-points, spin-polarised): from 47 s (2 steps) to 1.9 min (5 steps) on 16 vCPUs (AMD EPYC), summing to 8.1 min.", "r²SCAN single point, 3 runs (8 atoms, spin-polarised): from 6 s to 9 s (both of those: 7×7×7 k-mesh) on 16 vCPUs (AMD EPYC), summing to 22 s.", "r²SCAN single point with band energies, 3 runs (8 atoms, spin-polarised): from 10 s (336 k-points, bands at 78 k-points) to 13 s (7×7×7 k-mesh, bands at 79 k-points) on 16 vCPUs (AMD EPYC), summing to 34 s.", "Together these used 2.4 vCPU-hours."]}}